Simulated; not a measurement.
{"formula": "Nb2Ni9Cu", "space_group": "P4/mmm", "property": "magnetic ground state among collinear orders", "method": {"name": "r²SCAN", "program": "our DFT code", "known_error": "On metals of V to Ni other than oxides and halides in our tests, it told rightly whether a magnet has a net moment or is an antiferromagnet in 82 of 96, made strong magnets' net moments 14% too large on average, and gave moments to 13 of 22 that have no magnetic order. Its competing phases and elements may have used any of our builds. Put on one zero, their energies agreed within 0.13 meV per atom in nine of ten, but about one magnetic run in fifty ended in another state."}, "notes": ["The moments are spins alone, and a site's is that within a sphere whose radius is about 0.4 of its atom's shortest bond.", "A label such as Ni1 counts that element's sites, in the structure's order.", "Moments that are too large can reverse the polarisation's sign, as they do in iron.", "In our tests r²SCAN made most magnetic metals' net moments too large, a few by over half. A weak moment can be several times too large, and even a large one may not be real."], "caution": "Some of these results are doubtful; see the notes after them.", "structure": {"cell": {"a": 3.61, "c": 10.67}, "sites": [["Nb", "2g", 0, 0, 0.3223], ["Ni", "1c", 0.5, 0.5, 0], ["Ni", "2e", 0, 0.5, 0.5], ["Ni", "2h", 0.5, 0.5, 0.3325], ["Ni", "4i", 0, 0.5, 0.1613], ["Cu", "1a", 0, 0, 0]], "relaxed_in": "r²SCAN", "starting_structure": "a calculated one from the Alexandria database"}, "values": {"magnetic_order": "ferromagnetic", "kind_of_order_is_decided_in_this_method": false, "net_moment_μB_per_formula_unit": 0.42, "magnetisation_T": 0.035, "site_moments_μB": {"Ni1": 0.3, "Ni4": 0.04, "Cu": 0.05}, "spin_polarisation_at_fermi_level_percent": -58, "list_of_orders": [{"order": "parallel spins", "energy_meV_per_magnetic_atom": 0}, {"order": "no moments", "energy_meV_per_magnetic_atom": 0.1}, {"order": "spins opposed in all of the Ni1–Ni1 pairs at 3.61 Å and none at 10.67 Å (0.2 μB on Ni)", "energy_meV_per_magnetic_atom": 0.2}, {"order": "spins opposed in none of the Ni1–Ni1 pairs at 3.61 Å and all at 10.67 Å (0.2 μB on Ni)", "energy_meV_per_magnetic_atom": 0.3}]}, "ground_state": {"method": "r²SCAN", "program": "our DFT code", "energy_above_hull_meV_per_atom": 22}, "repeats": [{"of": "relaxation and ground state", "report": ["VASP relaxed Nb₂Ni₉Cu again in r²SCAN, from our DFT code's structure but with its own starting spins, with VASP's own PAW files and energies of the elements. Our DFT code's values are in brackets.", "It has space group P4/mmm, with a = 3.608 Å (3.610 Å), c = 10.674 Å (10.670 Å), and no atom shifted by more than 0.002 Å within the cell.", "Formation energy: −0.164 eV per atom (−0.165).", "Volume: 11.58 Å³ per atom (11.59).", "Gap: 0.00 eV (0.00).", "Net moment: 0.40 μB per formula unit (0.42).", "Largest site moment: 0.29 μB (0.30).", "Magnetism: undecided, since the lowest states are too close to rank with confidence. One has opposed spins and no net moment, and the results here are for another, which is ferromagnetic, with a net moment of 0.40 μB per formula unit (μ₀M = 0.034 T). The moments within atomic spheres, whose radii are about 0.4 of each atom's shortest bond and so grow with it, are Ni1 0.29, Ni4 0.04, Cu 0.04 μB. DFT often gives a metal weak moments that the real one lacks, so these may not be real.", "No state is clearly lower than this one, of those found from seven collinear starts. On the structure relaxed from parallel spins, rougher runs with fewer k-points give the states these energies in meV per magnetic atom, by the share of Ni1–Ni1 pairs that are opposed: all at 3.61 Å, −4.8; parallel, 0; no moments, +3.6. With each relaxed and with the full k-points, the best other state lies 1.0 meV per magnetic atom lower. That is within these runs' error, and here parallel spins are shown. The atoms that count as magnetic here are 1/9 of the Ni."], "run_times": {"this_calculation": ["VASP, r²SCAN single point, 8 runs (12 atoms, light settings): from 7.5 min (32 k-points, spin-polarised) to 22 min (196 k-points, spin-polarised) on 4 vCPUs, summing to 2.3 h.", "VASP, r²SCAN single point, 8 runs (spin-polarised): from 12 min (12 atoms, 324 k-points) to 75 min (24 atoms, 100 k-points, light settings) on 16 vCPUs, summing to 4.1 h.", "The learned potential PET-OMat, finite-difference Hessian to precondition DFT's relaxation, 3 runs: from 10 s to 15 s (both of those: 12 atoms) on 4 vCPUs, summing to 37 s.", "VASP, r²SCAN relaxation, 2 runs (12 atoms, spin-polarised): 14 min (128 k-points, 2 steps) and 2.1 h (400 k-points, 12 steps) on 16 vCPUs (Intel Xeon).", "VASP, r²SCAN relaxation (24 atoms, 200 k-points, spin-polarised, 2 steps): 44 min on 32 vCPUs (AMD EPYC).", "VASP, r²SCAN single point with band energies (12 atoms, 400 k-points, bands at 103 k-points, spin-polarised): 27 min on 16 vCPUs (AMD EPYC).", "Together these used 143 vCPU-hours."]}}], "notes_on_the_results": {"notes": ["By their coarse meshes of k-points, the list's energies can be several meV off.", "The polarisation is averaged over about 0.1 eV, and is negative since it favours the minority spin.", "The magnetic order is undecided, since the lowest states are too close to rank with confidence. One of them has opposed spins and no net moment, and the values are for another. DFT often gives a metal weak moments that the real one lacks, so this one's may not be real.", "This is the lowest state found from seven collinear starts. The list's distances and energies, per magnetic atom, are from rougher runs with fewer k-points, on the structure relaxed from parallel spins. With the full k-points, and relaxed only where that promised a gain, the best other state (spins opposed in all of the pairs at 3.61 Å and none at 10.67 Å) lies 0.6 meV per magnetic atom higher. The atoms that count as magnetic here are 1/9 of the Ni."]}}